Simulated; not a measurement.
{"formula": "RhAs3", "space_group": "Im-3", "property": "formation and cohesive energy", "units": {"formation energy": "eV per atom", "cohesive energy": "eV per atom"}, "notes": ["The measured volume is a single paper's, mostly at room temperature, and other papers' can differ from it by 1 or 2%.", "These energies are for 0 K, without zero-point motion, and without spin–orbit coupling unless their method names it.", "The starting structure is a measured one from the Crystallography Open Database, with 16 atoms in the primitive cell.", "A method without structure_from relaxed the crystal itself. Its time sums all of its runs on this crystal, with any search of magnetic orders. A method with structure_from starts from that ground state, whose runs its time leaves out, and so does one with relaxed_again_from, which then relaxes the crystal by its own method. Runs on elements and free atoms, which many crystals share, are mostly left out too. Machines differ, so like runs' times can differ severalfold. K-points are counted before symmetry."], "calculated": {"the local density approximation": [{"method": "LDA", "program": "our DFT code", "notes": ["Its PAW files were made for PBE, and in tests two programs' LDA formation energies typically differed by 0.01 eV per atom, and by 0.02 in oxides."], "values": {"formation energy": -0.468}, "volume_above_measured_percent": -1.8, "vCPU_hours": 0.14, "longest_run": "Our DFT code, LDA single point with band energies (16 atoms, 6×6×6 k-mesh, bands at 151 k-points): 16 s on 16 vCPUs (AMD EPYC)"}], "GGAs": [{"method": "AM05", "program": "VASP 6.6.1", "values": {"formation energy": -0.462}, "volume_above_measured_percent": -0.2}, {"method": "BLYP", "program": "our DFT code", "values": {"formation energy": -0.32}, "volume_above_measured_percent": 10.6, "vCPU_hours": 0.24, "longest_run": "Our DFT code, BLYP single point with band energies (16 atoms, 6×6×6 k-mesh, bands at 152 k-points): 24 s on 16 vCPUs (Intel Xeon)"}, {"method": "PBE", "program": "our DFT code", "values": {"formation energy": -0.436}, "volume_above_measured_percent": 4.1, "vCPU_hours": 0.23, "longest_run": "Our DFT code, PBE single point with band energies (16 atoms, 6×6×6 k-mesh, bands at 151 k-points): 20 s on 16 vCPUs (Intel Xeon)"}, {"method": "PBEsol", "program": "our DFT code", "values": {"formation energy": -0.458}, "volume_above_measured_percent": 0.2, "vCPU_hours": 0.16, "longest_run": "Our DFT code, PBEsol single point with band energies (16 atoms, 6×6×6 k-mesh, bands at 151 k-points): 22 s on 16 vCPUs (AMD EPYC)"}, {"method": "revPBE", "program": "our DFT code", "values": {"formation energy": -0.379}, "volume_above_measured_percent": 5.5, "vCPU_hours": 0.2, "longest_run": "Our DFT code, revPBE single point with band energies (16 atoms, 6×6×6 k-mesh, bands at 151 k-points): 22 s on 16 vCPUs (Intel Xeon)"}, {"method": "RPBE", "program": "our DFT code", "values": {"formation energy": -0.363}, "volume_above_measured_percent": 6.1, "vCPU_hours": 0.2, "longest_run": "Our DFT code, RPBE single point with band energies (16 atoms, 6×6×6 k-mesh, bands at 151 k-points): 22 s on 16 vCPUs (Intel Xeon)"}], "GGAs with dispersion forces": [{"method": "BEEF-vdW", "program": "VASP 6.6.1", "values": {"formation energy": -0.352}, "volume_above_measured_percent": 6.2}, {"method": "optB86b-vdW", "program": "VASP 6.6.1", "values": {"formation energy": -0.413}, "volume_above_measured_percent": 2.4}, {"method": "optB88-vdW", "program": "VASP 6.6.1", "values": {"formation energy": -0.398}, "volume_above_measured_percent": 4.6}, {"method": "PBE+D3", "program": "our DFT code", "values": {"formation energy": -0.428}, "volume_above_measured_percent": 0.8, "vCPU_hours": 0.16, "longest_run": "Our DFT code, PBE+D3 single point with band energies (16 atoms, 6×6×6 k-mesh, bands at 151 k-points): 23 s on 16 vCPUs (Intel Xeon)"}, {"method": "rev-vdW-DF2", "program": "VASP 6.6.1", "values": {"formation energy": -0.408}, "volume_above_measured_percent": 2.9}, {"method": "revPBE+D3", "program": "our DFT code", "values": {"formation energy": -0.412}, "volume_above_measured_percent": -0.8, "vCPU_hours": 0.22, "longest_run": "Our DFT code, revPBE+D3 single point with band energies (16 atoms, 6×6×6 k-mesh, bands at 152 k-points): 34 s on 16 vCPUs (Intel Xeon)"}, {"method": "rVV10", "program": "VASP 6.6.1", "values": {"formation energy": -0.356}, "volume_above_measured_percent": 7.9}, {"method": "vdW-DF-cx", "program": "VASP 6.6.1", "values": {"formation energy": -0.422}, "volume_above_measured_percent": 0.9}, {"method": "vdW-DF2", "program": "VASP 6.6.1", "values": {"formation energy": -0.278}, "volume_above_measured_percent": 15.8}, {"method": "vdW-DF3-opt2", "program": "VASP 6.6.1", "values": {"formation energy": -0.409}, "volume_above_measured_percent": 2.7}], "meta-GGAs": [{"method": "LAK", "program": "VASP 6.6.1", "values": {"formation energy": -0.427}, "volume_above_measured_percent": 6.5}, {"method": "MS2", "program": "VASP 6.6.1", "values": {"formation energy": -0.507}, "volume_above_measured_percent": -0.5}, {"method": "OFR2", "program": "VASP 6.6.1", "notes": ["In our tests this functional took one or more elements, which it isn't run on, to energies that seem too low by over 0.1 eV per atom. A compound could do the same."], "values": {"formation energy": -0.486}, "volume_above_measured_percent": 0.6}, {"method": "revTPSS", "program": "VASP 6.6.1", "notes": ["In our tests this functional took one or more elements, which it isn't run on, to energies that seem too low by over 0.1 eV per atom. A compound could do the same."], "values": {"formation energy": -0.41}, "volume_above_measured_percent": 0.7}, {"method": "r²SCAN", "program": "our DFT code", "values": {"formation energy": -0.493, "cohesive energy": 4.01}, "volume_above_measured_percent": 1.7, "vCPU_hours": 0.24, "longest_run": "Our DFT code, r²SCAN single point (16 atoms, 5×5×5 k-mesh, spin-polarised, light settings): 19 s on 4 vCPUs (AMD EPYC)", "notes_on_the_results": {"notes": ["Its formation energy is from fcc Rh (space group Fm-3m) and black As (space group Cmce, not its usual form)."]}}, {"method": "r²SCAN", "program": "VASP 6.6.1", "values": {"formation energy": -0.498, "cohesive energy": 3.99}, "volume_above_measured_percent": 1.9, "notes_on_the_results": {"notes": ["Its formation energy is from fcc Rh (space group Fm-3m) and black As (space group Cmce, not its usual form)."]}}, {"method": "r²SCAN+D3", "program": "our DFT code", "values": {"formation energy": -0.506}, "volume_above_measured_percent": 0.3, "vCPU_hours": 0.26, "longest_run": "Our DFT code, r²SCAN+D3 single point with band energies (16 atoms, 6×6×6 k-mesh, bands at 151 k-points): 24 s on 16 vCPUs (AMD EPYC)"}, {"method": "r²SCAN+D4", "program": "our DFT code", "values": {"formation energy": -0.504}, "volume_above_measured_percent": 0.6, "vCPU_hours": 0.22, "longest_run": "Our DFT code, r²SCAN+D4 single point with band energies (16 atoms, 6×6×6 k-mesh, bands at 59 k-points): 17 s on 16 vCPUs (Intel Xeon)"}, {"method": "r²SCAN+rVV10", "program": "our DFT code", "values": {"formation energy": -0.496, "cohesive energy": 4.25}, "volume_above_measured_percent": 0.8, "vCPU_hours": 0.56, "longest_run": "Our DFT code, r²SCAN+rVV10 single point with band energies (16 atoms, 6×6×6 k-mesh, bands at 151 k-points): 70 s on 16 vCPUs (Intel Xeon)"}, {"method": "SCAN", "program": "VASP 6.6.1", "values": {"formation energy": -0.528}, "volume_above_measured_percent": 0.3}], "hybrid functionals": [{"method": "B3LYP", "program": "our DFT code", "values": {"formation energy": -0.472}, "volume_above_measured_percent": 5.8, "vCPU_hours": 3.4, "longest_run": "Our DFT code, B3LYP relaxation (16 atoms, 32 k-points, 4 steps): 6.4 min on 16 vCPUs (Intel Xeon)"}, {"method": "HSE06", "program": "our DFT code", "values": {"formation energy": -0.604}, "volume_above_measured_percent": 0.1, "vCPU_hours": 4.2, "longest_run": "Our DFT code, HSE06 relaxation (16 atoms, 32 k-points, 4 steps): 5.6 min on 16 vCPUs (Intel Xeon)"}, {"method": "HSE06+D3", "program": "our DFT code", "values": {"formation energy": -0.614}, "volume_above_measured_percent": -3.4, "vCPU_hours": 2.6, "longest_run": "Our DFT code, HSE06+D3 relaxation (16 atoms, 4×4×4 k-mesh, 5 steps): 2.5 min on 16 vCPUs (AMD EPYC)"}, {"method": "HSEsol", "program": "our DFT code", "values": {"formation energy": -0.646}, "volume_above_measured_percent": -2.1, "vCPU_hours": 6.1, "longest_run": "Our DFT code, HSEsol relaxation (16 atoms, 32 k-points, 5 steps): 6.0 min on 16 vCPUs (Intel Xeon)"}, {"method": "PBE0", "program": "our DFT code", "values": {"formation energy": -0.618}, "volume_above_measured_percent": 0.0, "vCPU_hours": 3.3, "longest_run": "Our DFT code, PBE0 single point (16 atoms, 32 k-points, spin-polarised): 2.4 min on 16 vCPUs (AMD EPYC)"}, {"method": "r²SCAN0", "program": "our DFT code", "values": {"formation energy": -0.655}, "volume_above_measured_percent": -1.1, "vCPU_hours": 3.3, "longest_run": "Our DFT code, r²SCAN0 single point (16 atoms, 32 k-points, spin-polarised): 3.1 min on 16 vCPUs (AMD EPYC)"}, {"method": "r²SCANh", "program": "our DFT code", "values": {"formation energy": -0.556}, "volume_above_measured_percent": 0.6, "vCPU_hours": 2.4, "longest_run": "Our DFT code, r²SCANh relaxation (16 atoms, 32 k-points, 4 steps): 2.7 min on 16 vCPUs (AMD EPYC)"}]}}